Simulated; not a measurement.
{"formula": "Ca3Bi2Te6", "space_group": "R-3m", "property": "refractive index and optical absorption", "method": {"name": "r²SCAN with spin–orbit coupling, by independent particles, with the shift that would give HSE06's gap without the coupling, and without excitons, local fields or phonons", "program": "dft", "known_error": "In our tests it missed 15 measured gaps of compounds of Tl, Pb or Bi by 0.4 eV on average, mostly too low, and eight refractive indices were 4% too high."}, "notes": ["Each transition is smeared by 0.1 eV, which limits how well an onset is placed.", "The remaining notes are on the crystal's structure and ground state.", "The ground state's two gaps alone don't show whether spin–orbit coupling has inverted the bands.", "Without spin–orbit coupling, the gap in r²SCAN+rVV10 of a compound of Pb, Bi or Po can be far wider than the real one, as it is in PbTe and Bi₂Te₃.", "With spin–orbit coupling a gap in r²SCAN+rVV10 is usually too narrow, unless the bands are inverted, so it needn't be nearer the real one than the gap without."], "caution": "Some of these results are doubtful; see the notes after them.", "structure": {"cell": {"a": 4.447, "c": 64.542}, "sites": [["Ca", "3a", 0, 0, 0], ["Ca", "6c", 0, 0, 0.2762], ["Bi", "6c", 0, 0, 0.4509], ["Te", "6c", 0, 0, 0.0858], ["Te", "6c", 0, 0, 0.1899], ["Te", "6c", 0, 0, 0.3619]], "relaxed_in": "r²SCAN+rVV10", "starting_structure": "a calculated one, made by putting other elements into a structure from the Materials Project or the Crystallography Open Database and relaxing it with the learned potential PET-OMat"}, "values": {"refractive_index_at_long_wavelengths": 4.09, "electronic_permittivity": 16.7, "refractive_index_at_589_nm": 4.07, "refractive_index_at_589_nm_by_polarisation": {"across c": 4.0, "along c": 4.25}, "birefringence_at_long_wavelengths": 0.901, "birefringence_at_589_nm": 0.251, "abbe_number": null, "onset_of_direct_absorption_at_1_per_μm_eV": 0.33, "onset_above_band_gap_eV": 0.0, "onset_of_direct_absorption_at_10_per_μm_eV": 1.13, "direct_absorption_at_589_nm_per_μm": 31, "efficiency_of_an_ideal_solar_cell_0.5_μm_thick_by_direct_absorption_percent": 6.3}, "ground_state": {"method": "r²SCAN+rVV10", "program": "dft", "energy_above_hull_meV_per_atom": 15, "magnetic_order": "none"}, "notes_on_the_results": {"notes": ["Every transition is moved up by 0.18 eV, which without the coupling would make the least direct gap 1.35 eV, as in HSE06. The coupling narrows r²SCAN's least direct gap by 1.02 eV, to 0.15 eV, which the shift makes 0.33 eV. It narrows r²SCAN's band gap by 1.02 eV, and the same change turns the 1.35 eV in HSE06 into 0.33 eV.", "Some polarisation reaches 1 per μm at 0.33 eV, and at 0.79 eV all of them do, a spread of 0.46 eV. By axis, it is first reached at 0.33 eV across c and 0.79 eV along c.", "Up to 7 eV, the mean ε₂, smoothed, has peaks of 13 at 2.6 eV and 14 at 4.0 eV.", "Light of 589 nm lies above the direct gap, so the index there is the real part of a complex one, which we haven't tested and which can change fast with the wavelength. The mean index doesn't rise from 656 nm to 486, where it is 3.90 and 3.58, so it has no Abbe number.", "Sunlight (AM1.5G) offers 68.3 mA/cm² above the band gap of 0.33 eV, of which a film 500 nm thick on a mirror, with no reflection at its front, absorbs 66.6. With only the radiative loss of a perfect absorber with that gap, a film's efficiency would be 6.3%. That is as uncertain as the absorption near the edge.", "Without the coupling, by the same functional and shift, absorption would reach 1 per μm at 1.56 eV, which is 0.21 eV above its band gap of 1.35 eV; the spread between polarisations would be 0.14 eV; at 589 nm the absorption would be 20 per μm and the index 4.42; a film's efficiency would be 27.7%.", "Local fields would lower the index and the absorption most for light polarised perpendicular to its layers. In our tests on four layered semiconductors, that index less the one within the layers was 0.2 to 0.6 too high, so a large birefringence may be half the real one, and a small one many times too small or of the wrong sign. The shift exceeds the unshifted direct gap with the coupling, so the strength of the absorption near the edge is uncertain."]}, "run_times": {"this_property": ["r²SCAN single point, 2 runs (11 atoms): 4 s (25 k-points) and 20 s (169 k-points) on 4 vCPUs (AMD EPYC).", "r²SCAN single point with band energies, 2 runs (11 atoms, 25 k-points): 7 s (bands at 3 k-points) and 21 s (bands at 35 k-points) on 4 vCPUs (AMD EPYC).", "HSE06 single point with band energies (11 atoms, 49 k-points, bands at 2 k-points): 90 s on 16 vCPUs (Intel Xeon).", "r²SCAN+SOC single point with band energies (11 atoms, 25 k-points, with a search for the band edges): 80 s on 16 vCPUs (AMD EPYC).", "r²SCAN+SOC ground state and band symmetries (11 atoms, 6×6×6 k-mesh): 1.9 min on 16 vCPUs (AMD EPYC).", "r²SCAN+SOC single point with independent-particle optics (11 atoms, 100 k-points, 800-point k-mesh for the optics, 158 empty bands): 21 min on 16 vCPUs (AMD EPYC).", "r²SCAN single point with independent-particle optics (11 atoms, 100 k-points, 800-point k-mesh for the optics, 79 empty bands): 42 s on 16 vCPUs (AMD EPYC).", "r²SCAN single point with independent-particle optics (11 atoms, 49 k-points, 79 empty bands): 5.4 min on 4 vCPUs (AMD EPYC).", "Together these used 7.5 vCPU-hours."]}}